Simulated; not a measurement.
{"formula": "Sr2RhSbO6", "space_group": "P2_1/c", "property": "point defect", "of": {"defect": "interstitial O"}, "method": {"name": "r²SCAN supercell at one k-point, searched from several starting structures in PBEsol, corrected for its size, and set against HSE06's band edges", "program": "VASP 6.6.1, with our DFT code for the band edges and the permittivity, and pydefect 0.10.1 for the correction"}, "notes": ["Charges from 0 to −2 were calculated, in a supercell of 80 atoms whose images lie 11.2 Å apart. There, at one mean-value k-point, away from Γ, VASP relaxed eight defect structures with PBEsol, and then, with r²SCAN, the best at each charge that the defect held. A relaxation stops, often at its first step in the second functional, once it is predicted to gain under 4 meV more in the first or 8 meV in the second, and that gain is counted. One that runs out of steps may have up to 50 meV left. The size correction (after Kumagai and Oba) uses a static permittivity of 14.4 to 15.7 by axis.", "O₂ is taken as no richer than at 1000 K and 1 bar, and all else is at 0 K.", "Only its likeliest places were calculated, so a lower one may have been missed. Only the nearest neighbours are listed, so longer bonds may be left out."], "caution": "The crystal's structure or ground state is in some doubt; see the notes after the results.", "values": {"host_band_gap_eV": 2.03, "stable_charges": [0], "further_charges_may_be_stable": true, "transition_levels": [], "formation_energy_with_fermi_level_at_valence_band_top_eV": {"0": 3.33}, "formation_energy_with_fermi_level_in_mid_gap_eV": 3.33, "growth_for_these_energies": {"favours_the_defect": "most", "chemical_potentials_from_elements_at_0_K_eV": {"O": -1.4}, "in_equilibrium_with": ["the phases into which the crystal would decompose, in its place", "solid SrRh₂O₄ (structure by analogy)", "solid Sr₆Sb₂O₁₁ (structure by analogy)", "solid Sr₂Sb₂O₇ from the Materials Project", "solid Sr₆Rh₅O₁₅ from the Materials Project"]}, "opposite_growth": {"chemical_potentials_from_elements_at_0_K_eV": {"O": -1.68}, "in_equilibrium_with": ["the phases into which the crystal would decompose, in its place", "elemental Rh", "solid SrRh₂O₄ (structure by analogy)", "solid Sr₆Sb₂O₁₁ (structure by analogy)", "solid Sr₂Sb₂O₇ from the Materials Project"], "adds_to_formation_energy_eV": 0.27}}, "structure": {"cell": {"a": 5.649, "b": 5.61, "c": 9.743, "beta": 125.35}, "sites": [["Sr", "4e", 0.2438, 0.0292, 0.7491], ["Rh", "2a", 0, 0, 0], ["Sb", "2d", 0.5, 0, 0.5], ["O", "4e", 0.1867, 0.2125, 0.464], ["O", "4e", 0.253, 0.7211, 0.464], ["O", "4e", 0.3238, 0.0086, 0.255]], "relaxed_in": "r²SCAN", "starting_structure": "a calculated one from the Alexandria database"}, "ground_state": {"method": "r²SCAN", "program": "our DFT code", "energy_above_hull_meV_per_atom": 19, "magnetic_order": "none"}, "notes_on_the_results": {"notes": ["Aligned by the mean electrostatic potential, HSE06's valence-band top lies 1.05 eV below r²SCAN's, and its conduction-band bottom 0.19 eV above r²SCAN's, whose gap is 0.79 eV with the supercell's settings. These values leave out spin–orbit coupling, which narrows the ground state's gap by 0.04 eV. Unless it is said below, a deep level stays put while those edges move, so its depth changes by that edge's shift.", "The defect is neutral at every Fermi level, with no level in the gap.", "At a charge of 0, it has 1 O at 1.48 Å, and one O atom has moved 0.7 Å away from it.", "These energies put the crystal 19 meV per atom above its competing phases of other formulas, which is within the functional's error, so it is taken as level with them, which narrows the chemical potentials' range or fixes them. From its element at 0 K, whatever else that would form, it costs 1.40 eV less.", "No run was made at a positive charge, since the search stops where PBEsol shows no level of the defect's own for more holes, so such a state isn't ruled out.", "The remaining notes are on the crystal's structure and ground state.", "In our tests on compounds of Rh, Ir, Pd, Pt or Au with oxygen or a halogen, so narrow a gap in r²SCAN was typically 45 to 65% narrower than HSE06's, which may itself be too wide."], "on_the_method": {"known_error": "This sort of defect wasn't checked systematically, but donors' levels deeper than 0.1 eV were 0.4 eV from measured ones on average, and anion vacancies' 0.6 eV; formation energies were 0.5 eV off for Schottky and Frenkel pairs, nearly all in halides, and a like calculation of neutral oxygen vacancies was 0.8 eV off."}}, "run_times": {"this_property": ["Our DFT code, r²SCAN single point (20 atoms, 36 k-points): 11 s on 4 vCPUs (Intel Xeon).", "Our DFT code, HSE06 single point with band energies (20 atoms, 75 k-points, bands at 1 k-point): 3.1 min on 16 vCPUs (Intel Xeon).", "Our DFT code, r²SCAN single point with band energies (20 atoms, 80 k-points, bands at 4 k-points): 16 s on 4 vCPUs (Intel Xeon).", "Our DFT code, r²SCAN DFPT Γ-point phonons, permittivity and Born charges with their ground state (20 atoms, 96 k-points, further k-points of its own for the field's response): 2.6 min on 16 vCPUs (Intel Xeon).", "pydefect, finite-size charge corrections, 3 runs: 2 to 3 s each on 4 vCPUs (AMD EPYC), summing to 7 s.", "Its runs, timed or not, include those on the perfect crystal, and any on an element, but not those behind its hull of competing phases."]}}